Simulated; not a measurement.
{"formula": "C28H32Cl2MnN8O2", "space_group": "P-1", "property": "relaxed structure and formation energy", "method": {"name": "r²SCAN+rVV10", "program": "dft", "known_error": "On molecular and organic crystals with hydrogen in our tests, none with a Hubbard U, it put 14 formation energies 0.1 eV per atom below their measured enthalpies, and made volumes 5% too small, on average. Its competing phases and elements may have used one too. Put on one zero, their energies agreed within 0.13 meV per atom in nine of ten, but about one magnetic run in fifty ended in another state."}, "notes": ["DFT took every step of the relaxation. No distortion of lower symmetry was looked for, except any that an order of spins or orbitals brings, so the crystal may be unstable against one.", "The hull is built from a list of measured and predicted phases of these elements, in the same method. Most of those were relaxed by a learned potential and then loosely by DFT, which in a few left the potential's cell as it was.", "In our tests the cohesive energies of 22 transition metals missed by 0.4 eV per atom on average, and a compound carries its elements' errors in proportion.", "The formation energy leaves out zero-point energy, which matters with so much hydrogen.", "An organic compound can lie far above the hull and still keep, since its bonds change only over high barriers.", "The groups are judged by their atoms' distances, and leave out bonds to metals.", "A label such as N1 counts that element's sites, in the structure's order.", "Our list of phases has no other structure of this formula, so none was compared.", "Without a U, the gap in r²SCAN+rVV10 of a compound with moments on an open d shell can be several times too narrow.", "r²SCAN+rVV10 can choose the wrong magnetic order, or give one to a crystal that really has none."], "caution": "Some of these results are doubtful; see the notes after them.", "values": {"formation_energy_eV_per_atom": -0.173, "energy_above_hull_meV_per_atom": 181, "cohesive_energy_eV_per_atom": 4.84, "band_gap_eV": 2.23, "gap_is_direct": false, "least_direct_gap_eV": 2.26, "density_g_per_cm3": 1.5, "volume_Å3_per_atom": 9.71, "magnetic_order": "ferromagnetic", "kind_of_order_is_decided_in_this_method": false, "net_moment_μB_per_formula_unit": 5.0, "covalent_groups_of_non_metals_per_formula_unit": {"C14H14N4": 2, "H2O": 2}, "dimensions_of_bonding": 2, "is_polar": false, "nearest_neighbours_Å": {"H–O": 0.99, "H–C": 1.08, "N–C": 1.33, "C–C": 1.36, "H–Cl": 2.12, "N–Mn": 2.22}, "neighbours": {"N1 and N2": "2 C at 1.33 to 1.38 Å (106° apart) and 1 Mn at 2.22 to 2.23 Å", "N3 and N4": "3 C at 1.35 to 1.47 Å", "H1, H2, H3, H4, H5, H6, H8, H9, H10, H12, H13, H14, H15 and H16": "1 C at 1.08 to 1.09 Å", "H7 and H11": "1 O at 0.99 Å, facing 1 Cl at 2.12 to 2.13 Å (O–H···Cl 168°)", "Mn": "4 N (2 at 2.22 and 2 at 2.23 Å) and 2 O at 2.24 Å [MnN₄O₂ octahedron]", "C1, C4, C9 and C10": "1 H at 1.08 Å, 1 C at 1.36 to 1.37 Å and 1 N at 1.37 to 1.38 Å (C–C–N 106 to 110°)", "C2 and C8": "1 H at 1.08 Å and 2 N at 1.33 to 1.35 Å (N–C–N 111°)", "C3 and C12": "3 C at 1.39 to 1.51 Å", "C5 and C11": "2 H at 1.09 Å (108° apart), 1 N at 1.46 to 1.47 Å and 1 C at 1.50 to 1.51 Å (N–C–C 111 to 113°)", "C6, C7, C13 and C14": "1 H at 1.08 to 1.09 Å and 2 C at 1.39 Å (C–C–C 120 to 121°)", "O": "2 H at 0.99 Å (102° apart) and 1 Mn at 2.24 Å", "Cl": "2 H at 2.12 and 2.13 Å (100° apart)"}, "lowest_mixture_of_other_formulas": [{"formula": "C", "share_of_atoms": 0.368}, {"formula": "NH3", "space_group": "P2_13", "share_of_atoms": 0.292, "formation_energy_eV_per_atom": -0.365, "structure_is_from": "the Materials Project"}, {"formula": "NH4Cl", "space_group": "P-43m", "share_of_atoms": 0.164, "formation_energy_eV_per_atom": -0.706, "structure_is_from": "the Materials Project"}, {"formula": "CH4", "space_group": "I-43m", "share_of_atoms": 0.08, "formation_energy_eV_per_atom": -0.258, "structure_is_from": "the Materials Project"}, {"formula": "NH3·H2O", "space_group": "Pbca", "share_of_atoms": 0.064, "formation_energy_eV_per_atom": -0.675}, {"formula": "Mn3O4", "space_group": "I4_1/amd", "share_of_atoms": 0.032, "formation_energy_eV_per_atom": -2.125}], "energy_above_that_mixture_meV_per_atom": 181}, "structure": {"cell": {"a": 8.609, "b": 9.056, "c": 9.63, "alpha": 91.81, "beta": 71.74, "gamma": 96.16}, "sites": [["N", "2i", 0.0592, 0.7672, 0.9505], ["N", "2i", 0.1158, 0.0559, 0.764], ["N", "2i", 0.1404, 0.1322, 0.5422], ["N", "2i", 0.205, 0.5815, 0.8597], ["H", "2i", -0.043, 0.5366, 0.2447], ["H", "2i", -0.0248, 0.8612, 0.6188], ["H", "2i", 0.0434, 0.7925, 0.2694], ["H", "2i", 0.1432, 0.3041, 0.1275], ["H", "2i", 0.2308, 0.2183, 0.3331], ["H", "2i", 0.1957, 0.7248, 0.4199], ["H", "2i", 0.2842, -0.0073, 0.0974], ["H", "2i", 0.2954, 0.3752, 0.8504], ["H", "2i", 0.2934, 0.7534, 0.9828], ["H", "2i", 0.2881, 0.4796, 0.3534], ["H", "2i", 0.3414, 0.0907, 0.9603], ["H", "2i", 0.3089, 0.9141, 0.7005], ["H", "2i", 0.3353, 0.0045, 0.42], ["H", "2i", 0.4278, 0.5304, 0.8725], ["H", "2i", 0.4433, 0.7329, 0.6377], ["H", "2i", 0.4218, 0.2584, 0.6294], ["Mn", "1a", 0, 0, 0], ["C", "2i", 0.0641, 0.5571, 0.821], ["C", "2i", 0.0583, 0.1418, 0.6864], ["C", "2i", 0.0546, 0.3593, 0.4625], ["C", "2i", 0.0253, 0.3274, 0.1216], ["C", "2i", 0.1135, 0.209, 0.4205], ["C", "2i", 0.1085, 0.6273, 0.4557], ["C", "2i", 0.1615, 0.4878, 0.418], ["C", "2i", 0.1983, 0.709, 0.9369], ["C", "2i", 0.2395, -0.0115, 0.6649], ["C", "2i", 0.2561, 0.0341, 0.5264], ["C", "2i", 0.3409, 0.4894, 0.8146], ["C", "2i", 0.4215, 0.4949, 0.6512], ["C", "2i", 0.4677, 0.6303, 0.5773], ["C", "2i", 0.4542, 0.3642, 0.5725], ["O", "2i", 0.2413, 0.0568, 1.0403], ["Cl", "2i", 0.4176, 0.8522, 0.1817]], "relaxed_in": "r²SCAN+rVV10", "before_relaxation": {"source": "a measured one from the Crystallography Open Database", "space_group": "P-1", "cell": {"a": 8.987, "b": 9.061, "c": 10.706, "alpha": 88.65, "beta": 66.12, "gamma": 89.89}, "sites": [["N", "2i", 0.0357, 0.7699, 0.9355], ["N", "2i", 0.1052, 0.0628, 0.777], ["N", "2i", 0.1195, 0.1317, 0.5727], ["N", "2i", 0.169, 0.5689, 0.8426], ["H", "2i", 0.0033, 0.4935, 0.2297], ["H", "2i", 0.0184, 0.8615, 0.533], ["H", "2i", 0.0664, 0.8188, 0.2498], ["H", "2i", 0.1462, 0.2771, 0.1244], ["H", "2i", 0.1642, 0.1803, 0.3787], ["H", "2i", 0.207, 0.6704, 0.3987], ["H", "2i", 0.233, 0.008, 0.079], ["H", "2i", 0.2462, 0.3642, 0.8071], ["H", "2i", 0.2495, 0.7168, 0.9388], ["H", "2i", 0.2645, 0.4218, 0.3757], ["H", "2i", 0.302, 0.054, 0.936], ["H", "2i", 0.3242, 0.9574, 0.6921], ["H", "2i", 0.3399, 0.0344, 0.4717], ["H", "2i", 0.3635, 0.4673, 0.8416], ["H", "2i", 0.3684, 0.6991, 0.6213], ["H", "2i", 0.4697, 0.2729, 0.6077], ["Mn", "1a", 0, 0, 0], ["C", "2i", 0.0296, 0.5743, 0.8181], ["C", "2i", 0.0332, 0.1342, 0.7089], ["C", "2i", 0.0335, 0.3529, 0.4857], ["C", "2i", 0.0469, 0.3064, 0.1244], ["C", "2i", 0.0747, 0.1927, 0.4669], ["C", "2i", 0.1243, 0.6009, 0.4394], ["C", "2i", 0.1587, 0.4535, 0.4252], ["C", "2i", 0.1675, 0.6909, 0.9113], ["C", "2i", 0.246, 0.0129, 0.6765], ["C", "2i", 0.2552, 0.0545, 0.555], ["C", "2i", 0.295, 0.462, 0.7913], ["C", "2i", 0.3997, 0.484, 0.6401], ["C", "2i", 0.4213, 0.617, 0.5728], ["C", "2i", 0.4807, 0.3654, 0.5653], ["O", "2i", 0.248, 0.0021, 0.9997], ["Cl", "2i", 0.401, 0.9036, 0.2037]]}}, "measured": ["The calculation began from the structure of COD 8107667 (Gu et al., Zeitschrift für Kristallographie - New Crystal Structures, 2023, doi:10.1515/ncrs-2023-0326)."], "notes_on_the_results": {"notes": ["The crystal's relaxation moved far from the starting structure.", "Its volume ends 11% smaller and its cell's c ends 10% shorter than in the measured structure from which it began. The calculation leaves out thermal and zero-point expansion.", "The strongest bonds, judged by their lengths, form layers and single Cl atoms, and the shortest contact between those is H–Cl at 2.12 Å. Between atoms other than H it is O–Cl at 3.09 Å.", "Started from a learned potential's guess instead, DFT ends with 70 of the 73 atoms over 0.15 Å from the places that are given, by up to 2.11 Å for Cl, in a cell that is strained by up to 18%. That is 125 meV higher for all 73 atoms together, though on another k-mesh.", "The formation energy is relative to N₂ molecules, H₂ molecules, antiferromagnetic δ-Mn (lower in r²SCAN+rVV10 than its usual form), graphite, O₂ molecules and Cl₂ molecules.", "The magnetic order is undecided, since the lowest states are too close to rank with confidence. The spins lie 8.6 Å or more apart and hardly couple, so they would be paramagnetic at all but the lowest temperatures.", "The band gap runs from the top of the valence bands at Γ in the majority spin to the bottom of the conduction bands at the zone-boundary point k = (0, 0, 0.5) in the other. The least direct gap within one spin lies at the zone-boundary point k = (0, 0, 0.5). Here k is in the reciprocal axes of the conventional cell."]}, "run_times": {"relaxation_and_ground_state": ["The learned potential PET-OMat, first guess at the structure, which DFT may not use (73 atoms): 61 s on 4 vCPUs (AMD EPYC).", "r²SCAN+rVV10 single point, 36 runs (spin-polarised): from 15 s (73 atoms, 18 k-points, light settings) to 86 s (146 atoms, 36 k-points, light settings) on 16 vCPUs (AMD EPYC), summing to 18 min.", "r²SCAN+rVV10 relaxation, 12 runs (spin-polarised): from 28 s (73 atoms, 18 k-points, 2 steps) to 2.4 min (146 atoms, 9 k-points, 20 steps) on 16 vCPUs (AMD EPYC), summing to 15 min.", "r²SCAN+rVV10 single point with band energies, 2 runs (73 atoms, 64 k-points, spin-polarised): 64 s (bands at 23 k-points) and 85 s (bands at 68 k-points) on 16 vCPUs (AMD EPYC).", "Together these used 9.5 vCPU-hours."]}}